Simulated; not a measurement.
{"formula": "YSc2Au4In", "space_group": "R-3m", "property": "plasma frequency and Fermi velocity", "method": {"name": "r²SCAN", "program": "The DFT code and BoltzTraP2 26.3.1", "known_error": "In our tests on 28 metals, its plasma frequencies missed the measured ones by 13% in the median and were mostly too high, most of all in the magnets Fe and FeSn, at 1.7 and 2.6 times the measured."}, "notes": ["BoltzTraP2 interpolated the bands from 396 irreducible k-points. The sums over the Fermi surface are at 300 K, without spin–orbit coupling. The plasma frequency is Drude's, unscreened. All electrons are taken to have one mean free path λ, which isn't calculated. Correlations that make electrons heavier are left out."], "structure": {"cell": {"a": 4.755, "c": 25.076}, "sites": [["Y", "3a", 0, 0, 0], ["Sc", "6c", 0, 0, 0.2422], ["Au", "6c", 0, 0, 0.1187], ["Au", "6c", 0, 0, 0.3849], ["In", "3b", 0, 0, 0.5]], "relaxed_in": "r²SCAN", "starting_structure": "a calculated one from the Alexandria database"}, "values": {"plasma_frequency_eV": 3.17, "rms_fermi_velocity_1e5_m_per_s": 4.11, "resistivity_times_mean_free_path_1e-16_ohm_m2": 21.9, "lowest_plasma_frequency_eV": 3.09, "highest_plasma_frequency_eV": 3.31, "resistivity_times_mean_free_path_along_best_axis_1e-16_ohm_m2": 20.4, "resistivity_times_mean_free_path_along_worst_axis_1e-16_ohm_m2": 22.8}, "ground_state": {"method": "r²SCAN", "program": "dft", "energy_above_hull_meV_per_atom": 96, "magnetic_order": "none"}, "notes_on_the_results": {"notes": ["The plasma frequency is 3.09 eV in the ab plane and 3.31 along c, with a root mean square of 3.17. On their own k-mesh, these sums have 0.47 states per eV and atom at the Fermi level.", "The resistivity times λ is 22.8 × 10⁻¹⁶ Ω m² in the ab plane and 20.4 along c, with a harmonic mean of 21.9."]}, "run_times": {"this_property": ["r²SCAN single point with band energies, 2 runs (8 atoms, 256 k-points): 13 s (bands at 58 k-points) and 19 s (bands at 144 k-points) on 4 vCPUs (AMD EPYC).", "r²SCAN single point with band energies, 3 runs (8 atoms, 256 k-points): from 6 s (bands at 396 k-points) to 13 s (bands at 320 k-points) on 16 vCPUs (AMD EPYC), summing to 29 s.", "BoltzTraP2, band interpolation and Boltzmann transport, 3 runs (8 atoms, 4 bands): from 4 s (58 irreducible k-points) to 5 s (396 irreducible k-points) on 4 vCPUs (AMD EPYC), summing to 13 s.", "Together these used 11 vCPU-minutes."]}}